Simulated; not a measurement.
{"formula": "Fr2NpS4", "space_group": "I4/mmm", "property": "relaxed structure and formation energy", "method": {"name": "r²SCAN+rVV10", "program": "dft", "known_error": "On compounds of Pa to Cm in our tests, with or without rVV10, it missed over 50 measured formation enthalpies by 0.07 to 0.08 eV per atom and 147 volumes by 2.2% on average."}, "notes": ["DFT took every step of the relaxation. No distortion of lower symmetry was looked for, except any that an order of spins or orbitals brings, so the crystal may be unstable against one.", "The values with spin–orbit coupling rest on a further run, with no atom moved and the spins started along c. All the others leave it out. With Pa to Cm we haven't tested the coupling's effect on the formation energy against measurement, and it can differ much between functionals and between programs.", "The hull is built from a list of measured and predicted phases of these elements, in the same method. Most of those were relaxed by a learned potential and then loosely by DFT, which in a few left the potential's cell as it was.", "A label such as S1 counts that element's sites, in the structure's order.", "Our list of phases has no other structure of this formula, so none was compared.", "Nearly all the compounds of Fr from which the hull is built are copies of like elements' compounds, so a missing competing phase is likelier than usual.", "A partly filled 5f shell has several states in r²SCAN, and a calculation can end in one that is up to 0.1 eV per atom above the lowest, with another gap and another ranking of the magnetic orders.", "The moments on neptunium are the spins alone, without the orbital moment, which opposes the spin and is usually as large or larger. The real moments on neptunium, and their order, may be quite different, or they may vanish.", "Francium and neptunium have no stable isotopes, so this crystal is radioactive.", "Its two gaps alone don't show whether spin–orbit coupling has inverted the bands.", "With spin–orbit coupling a gap in r²SCAN+rVV10 is usually too narrow, unless the bands are inverted, so it needn't be nearer the real one than the gap without.", "r²SCAN+rVV10 can choose the wrong magnetic order, or give one to a crystal that really has none."], "structure": {"cell": {"a": 5.188, "c": 17.448}, "sites": [["Fr", "4e", 0, 0, 0.3487], ["Np", "2a", 0, 0, 0], ["S", "4c", 0, 0.5, 0], ["S", "4e", 0, 0, 0.1397]], "relaxed_in": "r²SCAN+rVV10", "before_relaxation": {"source": "a guess, made by putting other elements into another crystal's structure, with its cell estimated from like compounds, by learned potentials and a fit to DFT's volumes", "space_group": "I4/mmm", "cell": {"a": 5.282, "c": 17.747}, "sites": [["Fr", "4e", 0, 0, 0.3557], ["Np", "2a", 0, 0, 0], ["S", "4c", 0, 0.5, 0], ["S", "4e", 0, 0, 0.1396]]}}, "values": {"formation_energy_eV_per_atom": -1.384, "energy_above_hull_meV_per_atom": 67, "band_gap_eV": 0.49, "gap_is_direct": false, "least_direct_gap_eV": 0.53, "density_g_per_cm3": 5.74, "volume_Å3_per_atom": 33.55, "magnetic_order": "antiferromagnetic", "kind_of_order_is_decided_in_this_method": true, "net_moment_μB_per_formula_unit": 0.0, "formation_energy_with_spin_orbit_eV_per_atom": -1.404, "band_gap_with_spin_orbit_eV": 0.19, "dimensions_of_bonding": 3, "is_polar": false, "nearest_neighbours_Å": {"Np–S": 2.44, "Fr–S": 3.65}, "neighbours": {"Fr": "9 S (1 at 3.65, 4 at 3.67 and 4 at 3.70 Å)", "Np": "6 S (2 at 2.44 and 4 at 2.59 Å) [NpS₆ octahedron]", "S1": "2 Np at 2.59 Å (180° apart) and 4 Fr at 3.70 Å", "S2": "1 Np at 2.44 Å and 5 Fr (1 at 3.65 and 4 at 3.67 Å)"}, "lowest_mixture_of_other_formulas": [{"formula": "Fr2Np3S6", "space_group": "C2/m", "share_of_atoms": 0.524, "formation_energy_eV_per_atom": -1.897, "structure_is_by_analogy": true}, {"formula": "Fr2S3", "space_group": "Cmc2_1", "share_of_atoms": 0.476, "formation_energy_eV_per_atom": -0.96, "structure_is_by_analogy": true}], "energy_above_that_mixture_meV_per_atom": 67}, "notes_on_the_results": {"notes": ["Through its 6 S, Np shares corners with 4 Np (Np–S–Np 180°). That count leaves out Fr.", "The formation energy is relative to bcc Fr (a calculated form, as the solid has never been made), α-Np and orthorhombic S₈.", "The relaxed crystal is itself among the listed phases, one built by analogy with a form of Cs₂NpS₄.", "Its gap is called direct or indirect in the zone of the magnetic cell, which is twice as large as the crystal's primitive cell and folds its bands. r²SCAN puts the filled 5f levels of neptunium too high and the empty ones too low, so the real gap may be much wider than r²SCAN's."]}, "run_times": {"relaxation_and_ground_state": ["r²SCAN+rVV10 single point, 9 runs (7 atoms): from 17 s (243 k-points, light settings) to 71 s (72 k-points, spin-polarised, light settings) on 4 vCPUs (Intel Xeon), summing to 7.2 min.", "r²SCAN+rVV10 single point, 9 runs (spin-polarised): from 24 s (7 atoms, 392 k-points) to 65 s (14 atoms, 128 k-points, light settings) on 16 vCPUs, summing to 6.4 min.", "r²SCAN+rVV10 relaxation, 2 runs (spin-polarised): 62 s (14 atoms, 36 k-points, 4 steps) and 90 s (7 atoms, 147 k-points, 6 steps) on 16 vCPUs.", "r²SCAN+rVV10 single point with band energies, 3 runs (14 atoms, spin-polarised): from 30 s (36 k-points, bands at 9 k-points) to 3.5 min (200 k-points, bands at 57 k-points) on 16 vCPUs (Intel Xeon), summing to 6.4 min.", "r²SCAN+rVV10+SOC single point with band energies, 2 runs (14 atoms, 36 k-points): 3.6 min (bands at 9 k-points) and 13 min (with a search for the band edges over many further k-points) on 16 vCPUs (Intel Xeon).", "Together these used 9.1 vCPU-hours."]}}